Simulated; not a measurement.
{"material": "Hf on GaP(001)", "family": "semiconductors under one contact", "design": {"semiconductor": "GaP", "face": "(001)", "contact": "Hf"}, "name": "Hf on GaP(001)", "semiconductor": "GaP", "semiconductor_face": "(001)", "contact": "Hf", "contact_structure": "hcp", "contact_space_group": "P6_3/mmc", "spin": "none, so any magnetic order is left out", "terminating_element": null, "segregated_element": null, "method": "Periodic cells of alternating semiconductor and contact, each with two interfaces and its own orientation of the contact, which takes the strain. The learned potential PET-MAD chose each cell's endings and arrangement. Our DFT code then relaxed all but the semiconductor's middle in r²SCAN (PAW, 480 eV). A barrier joins r²SCAN's Fermi level to the bulk's HSE06 band edges through the electrostatic potential in that middle, with spin–orbit coupling in the valence edge. It and the interface energy are means of the cell's two interfaces. The interface energy is against the bulk semiconductor and the strained contact, whose strain energy is the learned potential's, at the chemical potentials given, which are in the middle of any range that is left free, and against the pure element for any added atoms. That with no reservoir has each cell at the potentials that favour it least, of those that the two crystals allow. A relaxation has settled once its forces are under 0.12 eV/Å and the next step promises under 0.03 eV, or once they are under 0.35 eV/Å and two steps have gained under 0.03 eV.", "check_against_measurements": {"summary": "The calculated electron barriers were compared with 84 published values, for cleanly laid metals and a few silicides on 16 semiconductors, and their difference between two semiconductors under one contact was 0.42 eV off (root mean square), or 0.38 eV without two partly finished cases. Diamond, SiC, GaN and ZnO were then set aside, as their barriers had been 0.6 to 1.2 eV off in separate checks of changing the contact, and on the other eleven it was 0.30 eV off, against 0.58 eV for predicting none, with barriers that were 0.16 eV too low on average, and nearly 0.4 eV on ZnS, ZnTe and CdTe. The difference between two contacts on one III–V crystal was worse than predicting none, and so was that between two nitrides or other such compounds on Si or Ge. On Ge, counting a later comparison, six of the seven contacts that were calculated under 0.35 eV measure 0.49 to 0.60. The ordered alloys, InAs, GaSb, AlSb, AlP, BP, BAs, BeTe, CdSe, the polar faces of CdS, compound contacts on any of these but Si and Ge, hole barriers, interface energies and the effect of changing the face are unchecked.", "properties": {"electron barrier": {"bar": "missed, with an error in a change of 0.42 eV, against a bar of 0.40 and 1.50 for predicting no change, once two partly finished cases are counted", "least_change_taken_as_resolved": "0.45 eV"}}, "failed": {"a barrier's change between two contacts on one III–V crystal": "an error in a change of 0.22 eV, against a bar of 0.40 and 0.17 for predicting no change", "a barrier's change between two nitrides or other such compounds on Si or Ge": "an error in a change of 0.36 eV, against a bar of 0.40 and 0.26 for predicting no change"}}, "notes": ["every interface is clean and at 0 K; the search lets the outer 3 to 4 Å of each crystal mix, which for a reactive metal can take up most or all of the contact, as that may be only 11 Å thick", "the search is short and can miss the lowest arrangement, and the barriers have no image lowering or band bending", "the k-mesh is shifted to leave out the zone's centre, so states at a band's very edge aren't sampled; a negative barrier means that the Fermi level lies in the band, and its size is rough", "VASP supplied the band edges' small steps from the k-mesh to the true extrema, and the spin–orbit shift"], "caution": "Some of these results are doubtful; see the notes after them.", "electron_barrier_eV": 1.17, "hole_barrier_eV": 1.06, "hse06_band_gap_eV": 2.23, "interface_energy_J_per_m2": -1.46, "interface_energy_with_no_reservoir_J_per_m2": -1.18, "values_are": "means over the cells", "cells_without_a_result": 0, "barrier_standard_error_eV": 0.55, "barrier_standard_error_is": "from the difference between a cell's two interfaces", "chemical_potentials_against_the_elements_eV": {"Ga": -0.53, "P": -0.53, "Hf": 0.0}, "cells": [{"contact_face": "(0001)", "contact_strains_percent": [2.2, -1.6], "area_angstrom2": 44.6, "formula": "Ga24Hf30P27", "electron_barrier_eV": 1.17, "hole_barrier_eV": 1.06, "interface_energy_J_per_m2": -1.46, "rough_electron_barriers_at_the_semiconductors_upper_and_lower_faces_from_the_field_in_its_middle_eV": [0.62, 1.72], "depth_of_the_deepest_atom_whose_bonding_differs_from_the_bulks_angstrom": 5.6, "k_mesh": [6, 4, 1], "largest_force_eV_per_angstrom": 0.081, "relaxation_settled": true, "thickest_mixed_layer_angstrom": 4.1, "contact_atoms": 30, "contact_atoms_over_3.6_angstrom_from_the_semiconductors": 10, "structure_from_the_learned_potential": {"lattice_angstrom": [[3.854, 3.854, 0.0], [-7.707, 3.854, 0.0], [-4.274, 2.057, 37.034]], "species": ["Hf", "Hf", "Hf", "Hf", "Hf", "P", "P", "P", "Hf", "Hf", "Hf", "Ga", "Hf", "P", "P", "Ga", "P", "Hf", "Ga", "Ga", "Ga", "Ga", "P", "P", "P", "Ga", "Ga", "Ga", "P", "P", "P", "Ga", "Ga", "Ga", "P", "P", "P", "Ga", "Ga", "Ga", "P", "P", "P", "Ga", "Ga", "Ga", "P", "P", "P", "Ga", "Ga", "Ga", "P", "P", "P", "Ga", "Ga", "Ga", "Hf", "Hf", "Hf", "Hf", "Hf", "P", "P", "P", "Hf", "Hf", "Hf", "Hf", "Hf", "Hf", "Hf", "Hf", "Hf", "Hf", "Hf", "Hf", "Hf", "Hf", "Hf"], "cartesian_positions_angstrom": [[-3.899, 6.784, -13.893], [-1.412, 4.674, -13.895], [-2.248, 1.363, -13.807], [0.71, 2.285, -13.714], [-4.849, 3.899, -13.437], [-2.764, 3.267, -12.237], [0.686, 0.409, -11.776], [0.259, 4.326, -11.673], [2.327, 2.828, -10.995], [-2.423, 5.517, -11.097], [-0.978, 2.15, -10.777], [-4.794, 3.955, -10.615], [0.189, 4.787, -9.046], [1.006, 2.284, -8.778], [-2.454, 3.556, -9.294], [-0.848, 0.511, -8.312], [-5.548, 2.691, -8.7], [-4.151, 5.302, -8.259], [-4.569, 3.85, -5.944], [0.508, -0.001, -6.154], [-0.188, 3.857, -6.252], [-2.368, 2.773, -7.035], [-3.854, 5.781, -4.769], [0.0, 1.927, -4.769], [-3.854, 1.927, -4.769], [-1.927, 1.927, -3.406], [-1.927, 5.781, -3.406], [1.927, 1.927, -3.406], [-1.927, 3.854, -2.044], [-5.781, 3.854, -2.044], [1.927, 3.854, -2.044], [0.0, 0.0, -0.681], [0.0, 3.854, -0.681], [-3.854, 3.854, -0.681], [0.0, 1.927, 0.681], [-3.854, 1.927, 0.681], [-3.854, 5.781, 0.681], [-1.927, 5.781, 2.044], [1.927, 1.927, 2.044], [-1.927, 1.927, 2.044], [-5.781, 3.854, 3.406], [1.927, 3.854, 3.406], [-1.927, 3.854, 3.406], [0.0, 3.854, 4.769], [-3.854, 3.854, 4.769], [0.0, 0.0, 4.769], [-3.848, 1.931, 6.147], [-3.853, 5.782, 6.124], [-0.011, 1.919, 6.155], [-5.767, 5.775, 7.458], [-1.934, 5.796, 7.461], [-1.934, 1.936, 7.516], [1.896, 3.824, 8.87], [-1.923, 3.889, 8.88], [-5.754, 3.852, 8.935], [-0.08, 0.4, 10.306], [-0.038, 3.779, 10.335], [-3.742, 3.49, 10.397], [-5.558, 5.813, 10.929], [-2.137, 5.802, 10.982], [-7.637, 3.874, 12.979], [-0.05, 3.962, 13.01], [-3.942, 3.992, 13.044], [1.906, 2.126, 13.532], [-1.78, 1.981, 13.602], [-1.983, 5.784, 13.637], [-4.032, 5.999, 15.626], [-1.805, 3.784, 15.629], [0.412, 1.536, 15.651], [1.415, 4.38, 15.69], [-4.849, 2.996, 15.82], [-6.673, 3.56, 18.181], [-3.479, 4.315, 18.223], [-1.234, 1.995, 18.205], [1.882, 2.683, 18.171], [-0.431, 5.019, 18.165], [-4.049, 6.038, 20.725], [-4.843, 2.978, 20.705], [1.342, 4.527, 20.695], [0.505, 1.454, 20.783], [-1.78, 3.704, 20.772]]}, "structure_relaxed_in_r2scan": {"lattice_angstrom": [[3.854, 3.854, 0.0], [-7.707, 3.854, 0.0], [-4.255, 2.018, 37.073]], "species": ["Hf", "Hf", "Hf", "Hf", "Hf", "P", "P", "P", "Hf", "Hf", "Hf", "Ga", "Hf", "P", "P", "Ga", "P", "Hf", "Ga", "Ga", "Ga", "Ga", "P", "P", "P", "Ga", "Ga", "Ga", "P", "P", "P", "Ga", "Ga", "Ga", "P", "P", "P", "Ga", "Ga", "Ga", "P", "P", "P", "Ga", "Ga", "Ga", "P", "P", "P", "Ga", "Ga", "Ga", "P", "P", "P", "Ga", "Ga", "Ga", "Hf", "Hf", "Hf", "Hf", "Hf", "P", "P", "P", "Hf", "Hf", "Hf", "Hf", "Hf", "Hf", "Hf", "Hf", "Hf", "Hf", "Hf", "Hf", "Hf", "Hf", "Hf"], "cartesian_positions_angstrom": [[-3.966, 6.878, -13.898], [-1.425, 4.763, -13.934], [-2.298, 1.385, -13.848], [0.66, 2.306, -13.719], [-4.913, 3.974, -13.49], [-2.813, 3.336, -12.354], [0.675, 0.434, -11.742], [0.235, 4.358, -11.708], [2.304, 2.856, -10.98], [-2.495, 5.514, -11.104], [-1.058, 2.186, -10.932], [-4.828, 3.963, -10.587], [0.212, 4.756, -9.076], [1.026, 2.294, -8.69], [-2.453, 3.502, -9.31], [-0.731, 0.566, -8.425], [-5.554, 2.629, -8.717], [-4.117, 5.381, -8.275], [-4.483, 3.834, -5.996], [0.53, 0.006, -6.161], [-0.136, 3.858, -6.221], [-2.273, 2.828, -7.078], [-3.854, 5.781, -4.769], [0.0, 1.927, -4.769], [-3.854, 1.927, -4.769], [-1.927, 1.927, -3.406], [-1.927, 5.781, -3.406], [1.927, 1.927, -3.406], [-1.927, 3.854, -2.044], [-5.781, 3.854, -2.044], [1.927, 3.854, -2.044], [0.0, 0.0, -0.681], [0.0, 3.854, -0.681], [-3.854, 3.854, -0.681], [0.0, 1.927, 0.681], [-3.854, 1.927, 0.681], [-3.854, 5.781, 0.681], [-1.927, 5.781, 2.044], [1.927, 1.927, 2.044], [-1.927, 1.927, 2.044], [-5.781, 3.854, 3.406], [1.927, 3.854, 3.406], [-1.927, 3.854, 3.406], [0.0, 3.854, 4.769], [-3.854, 3.854, 4.769], [0.0, 0.0, 4.769], [-3.846, 1.932, 6.141], [-3.846, 5.778, 6.128], [-0.001, 1.92, 6.144], [-5.766, 5.792, 7.467], [-1.924, 5.768, 7.472], [-1.927, 1.916, 7.5], [1.914, 3.829, 8.866], [-1.907, 3.863, 8.866], [-5.77, 3.85, 8.917], [-0.07, 0.299, 10.327], [-0.033, 3.739, 10.34], [-3.77, 3.616, 10.337], [-5.655, 5.796, 10.975], [-2.014, 5.782, 11.019], [-7.646, 3.833, 13.008], [-0.03, 3.935, 13.021], [-3.793, 3.854, 13.008], [1.973, 1.98, 13.542], [-1.8, 1.974, 13.623], [-1.985, 5.751, 13.648], [-4.062, 6.044, 15.652], [-1.821, 3.812, 15.674], [0.424, 1.581, 15.686], [1.364, 4.498, 15.822], [-4.934, 3.064, 15.83], [-6.735, 3.634, 18.181], [-3.499, 4.376, 18.194], [-1.214, 2.091, 18.24], [1.873, 2.706, 18.21], [-0.508, 5.102, 18.182], [-4.053, 6.011, 20.749], [-4.87, 3.01, 20.751], [1.305, 4.583, 20.759], [0.443, 1.441, 20.826], [-1.808, 3.71, 20.828]]}}], "notes_on_the_results": {"notes": ["in cell 1 the two interfaces together are rich in the semiconductor's anions, as the search could choose among a face's endings and add atoms; a real contact with fewer to draw on could have another barrier", "in its cell the two crystals have mixed, so the interface isn't abrupt: the barrier there is that of the mixed layer found, and not of the contact's own crystal and face, and the interface energy includes the heat of that reaction, as far as this thin cell and short search let it go", "the search could add or remove atoms at the chemical potentials given, as if from a reservoir, and the interface energy includes what that gained; had the two crystals been their only source, with pure elements left over, the same cells would give −1.18 J/m², or less if those elements reacted in turn"]}, "run_times": ["structure search with the learned potential PET-MAD, 3 runs (81 to 137 atoms): 247 to 904 s each on 16 vCPUs (AMD EPYC, Intel Xeon).", "r²SCAN relaxation in our DFT code (81 atoms): 248 s on 16 vCPUs (Intel Xeon).", "r²SCAN single point in our DFT code (81 atoms): 1,075 s on 16 vCPUs (Intel Xeon)."]}